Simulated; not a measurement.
{"formula": "Ba2AlSiP", "space_group": "P2_1/m", "property": "orbital make-up of the electronic states", "method": {"name": "r²SCAN+rVV10, with Löwdin's projections of the states", "program": "our DFT code", "known_error": "In our tests on 61 crystals, our DFT code and VASP agreed within 0.05 eV on a centre and 1 point on a share nine times in ten, but another choice of orbitals often changes a share by 10 to 60% of itself, and typically moves a centre by 0.1 eV, or by 0.3 for an early metal's d and 0.7 for a metal's p."}, "notes": ["Our DFT code projects the states on free atoms' orbitals, made orthogonal by Löwdin's method, and our own script averages over energy, so counts and shares are approximate.", "A shell's centre is the mean energy of the middle 80% of its filled states, over all its element's atoms, and its marks are the means around their 10% and 90% points. Its count includes its share of the bonds, so a formally empty shell has one too.", "Energies are from the valence-band top, and states are counted down to −17 eV. A shell may have gaps between its marks, so its centre is a mean and needn't be a level. Weight in a distant band can pull a mark far out, and the centre too.", "The shares of the highest filled and the lowest empty state are means over any states that are degenerate with them. Those within 0.3 eV can differ, since a flatter band nearby can outweigh that state.", "The rest of the states lies in shells that aren't named, such as most elements' outer s, or in no orbital, as between the atoms. Most metals' empty p shells aren't projected on, so their neighbours' counts and shares take in part of that weight.", "The empty d shell of Ba is projected on for the shares, and not for the counts.", "The d shell of Ba is wide enough to take in part of the neighbours' states, so its weight in the filled states can be too high.", "These states are calculated without spin–orbit coupling, which would split Ba 5p."], "caution": "The crystal's structure or ground state is in some doubt; see the notes after the results.", "structure": {"cell": {"a": 7.859, "b": 4.34, "c": 9.876, "beta": 107.37}, "sites": [["Ba", "2e", 0.1886, 0.25, 0.4067], ["Ba", "2e", 0.2297, 0.25, 0.9561], ["Al", "2e", 0.5164, 0.25, 0.7372], ["Si", "2e", 0.6547, 0.25, 0.2991], ["P", "2e", 0.8206, 0.25, 0.8242]], "relaxed_in": "r²SCAN+rVV10", "starting_structure": "a calculated one from the Alexandria database"}, "values": {"filled_shells": {"Ba 5p": {"electrons_per_atom": 6.0, "centre_eV": -13.3, "lower_mark_eV": -13.6, "upper_mark_eV": -12.7}, "Al 3p": {"electrons_per_atom": 2.2, "centre_eV": null, "lower_mark_eV": null, "upper_mark_eV": -0.8}, "Si 3p": {"electrons_per_atom": 3.7, "centre_eV": -1.23, "lower_mark_eV": -3.8, "upper_mark_eV": -0.4}, "P 3p": {"electrons_per_atom": 4.7, "centre_eV": -1.74, "lower_mark_eV": -4.1, "upper_mark_eV": -0.5}}, "shares_within_0.3_eV_of_the_valence_band_top_percent": {"Si 3p": 45, "P 3p": 32, "Ba 5d": 12, "Al 3p": 6, "the rest": 5}, "shares_within_0.3_eV_of_the_conduction_band_bottom_percent": {"Ba 5d": 50, "Al 3p": 29, "P 3p": 8, "Si 3p": 7, "the rest": 6}, "shares_of_the_highest_filled_state_percent": {"P 3p": 43, "Si 3p": 42, "Al 3p": 9, "Ba 5d": 3, "the rest": 3}, "shares_of_the_lowest_empty_state_percent": {"Ba 5d": 54, "Al 3p": 31, "P 3p": 8, "Si 3p": 2, "the rest": 5}}, "ground_state": {"method": "r²SCAN+rVV10", "program": "our DFT code", "energy_above_hull_meV_per_atom": 80, "magnetic_order": "none"}, "notes_on_the_results": {"notes": ["Part of Al 3p lies far down, among the s bands, which pull its lower mark down to −9.3 eV, and can pull its centre too, which comes out at −3.31 eV, so neither is given as a value.", "The highest energy at which Ba 5p holds most of the states is −12.94 eV, and the next band begins 3.25 eV above that.", "The remaining notes are on the crystal's structure and ground state.", "In r²SCAN+rVV10, a gap as narrow as this crystal's is often half the real one, or less."]}, "run_times": {"this_property": ["Our DFT code, r²SCAN+rVV10 single point with density of states, 2 runs (10 atoms, 84 k-points, 624-point k-mesh for the density of states): 23 to 29 s each on 16 vCPUs (AMD EPYC).", "Of these, the runs added for the analysis of the shells (methods run: r²SCAN+rVV10) used 6.1 vCPU-minutes.", "Of these, the runs added for the analysis of the band edges (methods run: r²SCAN+rVV10) used 7.7 vCPU-minutes.", "A calculation may also rest on runs that weren't added for it."]}}